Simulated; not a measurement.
{"formula": "AgHgSI", "space_group": "P2_12_12_1", "property": "phonon spectrum", "method": {"name": "harmonic phonons by finite displacements in r²SCAN+rVV10", "program": "The DFT code for the forces and phonopy 4.13 for the interpolation, with our own scripts for the force constants and sums", "known_error": "In our tests of r²SCAN on insulators without moments, the highest optical frequency at Γ, without any longitudinal shift, was typically 1.3% from the measured one (91 crystals) and the entropy at 298 K 1.2% (62), with nine in ten within about 6 and 4%, but one soft polar mode was 30% too low."}, "notes": ["The force constants are from frozen waves at 8 distinct wavevectors, on a superlattice that is at least 14 Å across.", "The LO–TO splitting is from Born charges and ε∞ found by perturbation theory with r²SCAN.", "The optical frequencies at Γ are without the shift of the longitudinal modes.", "The sums over the modes are given whether or not the crystal survives to each temperature, and leave out anharmonicity and thermal expansion.", "An instability between the calculated wavevectors could be missed, as could a weak one to a uniform strain.", "The Debye temperature is that of a Debye spectrum with the same mean frequency, and can lie far from the usual one, which rests on the sound waves.", "The dispersion's lines are in the reciprocal axes of the conventional cell, and run from Γ up to the wave that doubles the primitive cell. A point with * is interpolated, which is least sure for the lowest branches, and can make a real mode imaginary. At ζ = 0 the longitudinal modes have their shift for that direction.", "Wavevectors q are in the reciprocal axes of the conventional cell.", "The values leave out spin–orbit coupling.", "The remaining notes are on the crystal's structure and ground state.", "r²SCAN+rVV10 puts Cu's and Ag's filled d levels too high, so such a compound's gap is typically 0.6 to 1.1 eV too narrow, and can close."], "values": {"has_imaginary_modes": false, "highest_frequency_cm-1": 362, "optical_frequencies_at_gamma_cm-1": [16, 17, 24, 26, 29, 31, 34, 35, 40, 42, 42, 46, 47, 52, 52, 54, 55, 60, 65, 65, 66, 73, 79, 82, 85, 91, 92, 100, 104, 121, 124, 126, 126, 205, 217, 224, 234, 292, 293, 314, 314, 342, 344, 349, 349], "highest_longitudinal_frequency_at_gamma_cm-1": 362, "frequencies_at_zone_boundary_cm-1": {"q = (0, 1/2, 0)": [12, 12, 16, 16, 24, 24, 26, 26, 35, 35, 37, 37, 42, 42, 46, 46, 48, 48, 62, 62, 65, 65, 69, 69, 71, 71, 81, 81, 93, 93, 100, 100, 123, 123, 128, 128, 212, 212, 230, 230, 292, 292, 314, 314, 344, 344, 349, 349], "q = (0, 0, 1/2)": [13, 13, 19, 19, 26, 26, 29, 29, 35, 35, 36, 36, 42, 42, 46, 46, 51, 51, 57, 57, 57, 57, 72, 72, 76, 76, 82, 82, 93, 93, 104, 104, 125, 125, 127, 127, 210, 210, 232, 232, 293, 293, 314, 314, 346, 346, 349, 349], "q = (1/2, 1/2, 0)": [16, 16, 21, 21, 24, 24, 26, 26, 35, 35, 39, 39, 44, 44, 52, 52, 54, 54, 57, 57, 62, 62, 62, 62, 80, 80, 81, 81, 89, 89, 90, 90, 124, 124, 124, 124, 220, 220, 222, 222, 310, 310, 311, 311, 344, 344, 344, 344], "q = (0, 1/2, 1/2)": [16, 16, 20, 20, 28, 28, 29, 29, 35, 35, 42, 42, 42, 42, 47, 47, 47, 47, 61, 61, 64, 64, 68, 68, 70, 70, 80, 80, 94, 94, 100, 100, 125, 125, 128, 128, 212, 212, 230, 230, 293, 293, 314, 314, 345, 345, 349, 349], "q = (1/2, 0, 0)": [17, 17, 20, 20, 21, 21, 26, 26, 32, 32, 36, 36, 46, 46, 53, 53, 54, 54, 56, 56, 60, 60, 66, 66, 74, 74, 85, 85, 88, 88, 93, 93, 123, 123, 126, 126, 215, 215, 226, 226, 309, 309, 312, 312, 342, 342, 347, 347], "q = (1/2, 0, 1/2)": [21, 21, 21, 21, 27, 27, 29, 29, 35, 35, 36, 36, 47, 47, 47, 47, 55, 55, 58, 58, 61, 61, 66, 66, 73, 73, 85, 85, 89, 89, 92, 92, 124, 124, 126, 126, 215, 215, 226, 226, 310, 310, 313, 313, 344, 344, 344, 344], "q = (1/2, 1/2, 1/2)": [21, 21, 21, 21, 28, 28, 28, 28, 39, 39, 39, 39, 49, 49, 49, 49, 55, 55, 55, 55, 61, 61, 61, 61, 80, 80, 80, 80, 90, 90, 90, 90, 125, 125, 125, 125, 221, 221, 221, 221, 311, 311, 311, 311, 344, 344, 344, 344]}, "dispersion_cm-1": {"(ζ, 0, 0)": {"ζ = 0": [0, 0, 0, 16, 17, 24, 28, 29, 31, 34, 36, 40, 42, 42, 47, 49, 52, 52, 54, 55, 60, 65, 65, 66, 73, 81, 82, 91, 92, 95, 100, 104, 121, 124, 126, 127, 205, 217, 224, 234, 292, 293, 314, 315, 342, 344, 349, 362], "ζ = 1/4*": [8, 11, 17, 23, 25, 27, 27, 29, 30, 32, 36, 38, 39, 41, 46, 50, 50, 53, 55, 55, 63, 63, 65, 66, 71, 82, 84, 87, 92, 94, 94, 98, 122, 124, 126, 127, 208, 219, 221, 232, 297, 300, 314, 317, 341, 342, 347, 357], "ζ = 1/2": [17, 17, 20, 20, 21, 21, 26, 26, 32, 32, 36, 36, 46, 46, 53, 53, 54, 54, 56, 56, 60, 60, 66, 66, 74, 74, 85, 85, 88, 88, 93, 93, 123, 123, 126, 126, 215, 215, 226, 226, 309, 309, 312, 312, 342, 342, 347, 347]}, "(0, ζ, 0)": {"ζ = 0": [0, 0, 0, 16, 17, 24, 26, 29, 31, 34, 35, 40, 41, 42, 46, 47, 52, 53, 54, 60, 65, 65, 66, 67, 73, 79, 82, 85, 91, 92, 100, 105, 123, 124, 126, 126, 205, 217, 228, 234, 292, 293, 314, 315, 342, 346, 349, 349], "ζ = 1/4*": [9, 11, 15, 18, 23, 25, 26, 26, 31, 34, 37, 38, 42, 42, 45, 47, 49, 51, 55, 62, 65, 65, 66, 69, 71, 76, 81, 83, 92, 93, 100, 103, 122, 124, 126, 128, 207, 215, 228, 233, 292, 292, 314, 314, 343, 346, 349, 349], "ζ = 1/2": [12, 12, 16, 16, 24, 24, 26, 26, 35, 35, 37, 37, 42, 42, 46, 46, 48, 48, 62, 62, 65, 65, 69, 69, 71, 71, 81, 81, 93, 93, 100, 100, 123, 123, 128, 128, 212, 212, 230, 230, 292, 292, 314, 314, 344, 344, 349, 349]}, "(0, 0, ζ)": {"ζ = 0": [0, 0, 0, 16, 17, 24, 26, 29, 31, 34, 35, 40, 41, 42, 46, 47, 52, 53, 54, 55, 60, 65, 66, 71, 76, 79, 82, 85, 91, 92, 104, 104, 121, 124, 126, 129, 205, 217, 224, 237, 292, 293, 314, 315, 344, 347, 349, 349], "ζ = 1/4*": [7, 9, 17, 21, 22, 24, 26, 27, 31, 34, 36, 39, 42, 42, 46, 47, 52, 52, 55, 55, 59, 61, 69, 73, 75, 79, 82, 83, 91, 93, 104, 104, 122, 124, 126, 129, 207, 215, 226, 235, 293, 293, 314, 314, 345, 347, 349, 349], "ζ = 1/2": [13, 13, 19, 19, 26, 26, 29, 29, 35, 35, 36, 36, 42, 42, 46, 46, 51, 51, 57, 57, 57, 57, 72, 72, 76, 76, 82, 82, 93, 93, 104, 104, 125, 125, 127, 127, 210, 210, 232, 232, 293, 293, 314, 314, 346, 346, 349, 349]}}, "density_of_states": {"bin_width_cm-1": 20, "percent_of_modes": [5, 20, 16, 12, 12, 1, 8, 0, 0, 0, 4, 4, 0, 0, 2, 6, 0, 8]}, "mean_frequency_cm-1": 118, "mean_frequency_by_element_cm-1": {"Ag": 66, "Hg": 67, "S": 266, "I": 73}, "debye_temperature_of_the_mean_frequency_K": 226, "widest_gap_cm-1": 76, "branch_groups": [{"branches": 32, "range_cm-1": [0, 105], "kinetic_energy_percent": {"Hg": 35, "I": 31, "Ag": 30}}, {"branches": 4, "range_cm-1": [121, 129], "kinetic_energy_percent": {"Ag": 49, "I": 48}}, {"branches": 4, "range_cm-1": [205, 237], "kinetic_energy_percent": {"S": 91}}, {"branches": 4, "range_cm-1": [292, 317], "kinetic_energy_percent": {"S": 99}}, {"branches": 4, "range_cm-1": [340, 362], "kinetic_energy_percent": {"S": 81, "Hg": 19}}], "zero_point_energy_meV_per_atom": 22.0, "vibrational_free_energy_meV_per_atom": {"50 K": 19, "100 K": 8, "200 K": -27, "298 K": -73, "600 K": -257, "1000 K": -562}, "vibrational_entropy_J_per_K_mol_atoms": {"50 K": 14.0, "100 K": 25.7, "200 K": 40.3, "298 K": 49.6, "600 K": 66.6, "1000 K": 79.3}, "isochoric_heat_capacity_J_per_K_mol_atoms": {"50 K": 14.5, "100 K": 19.1, "200 K": 22.7, "298 K": 23.8, "600 K": 24.6, "1000 K": 24.8}, "isochoric_specific_heat_at_298_K_J_per_g_K": 0.204, "mean_on_site_force_constant_N_per_m": {"Ag": 40, "Hg": 125, "S": 148, "I": 48}, "rms_displacement_along_one_axis_at_298_K_Å": {"Ag": 0.238, "Hg": 0.186, "S": 0.171, "I": 0.173}, "rms_displacement_along_one_axis_at_0_K_Å": {"Ag": 0.061, "Hg": 0.047, "S": 0.056, "I": 0.049}, "rms_displacement_by_axis_at_298_K_Å": {"Ag": {"a": 0.256, "b": 0.216, "c": 0.241}, "Hg": {"a": 0.153, "b": 0.195, "c": 0.206}, "S": {"a": 0.151, "b": 0.182, "c": 0.179}, "I": {"a": 0.174, "b": 0.167, "c": 0.178}}}, "structure": {"cell": {"a": 7.089, "b": 7.693, "c": 8.456}, "sites": [["Ag", "4a", 0.1069, 0.1722, 0.3957], ["Hg", "4a", 0.2515, 0.7287, 0.4851], ["S", "4a", 0.0004, 0.3604, 0.1549], ["I", "4a", 0.0097, 0.3837, 0.6486]], "relaxed_in": "r²SCAN+rVV10", "starting_structure": "a calculated one from the Materials Project"}, "ground_state": {"method": "r²SCAN+rVV10", "program": "dft", "energy_above_hull_meV_per_atom": 0, "magnetic_order": "none"}, "notes_on_the_results": {"notes": ["The zone's boundary is listed only where a wave doubles the cell. The softest mode there has 37% of its kinetic energy on Ag, 33% on Hg and 25% on I, and moves the atoms mostly along c. Ag moves furthest."]}, "run_times": {"this_property": ["r²SCAN+rVV10 single point (16 atoms, 64 k-points): 84 s on 4 vCPUs (Intel Xeon).", "r²SCAN+rVV10 single point, 108 runs: from 13 s (16 atoms, 64 k-points) to 3.2 min (32 atoms, 32 k-points) on 16 vCPUs, summing to 2.0 h.", "r²SCAN DFPT permittivity and Born charges with their ground state (16 atoms, 36 k-points, further k-points of its own for the field's response): 2.9 min on 16 vCPUs (Intel Xeon).", "phonopy, phonon spectrum and thermal properties from given force constants (16 atoms): 2 s on 4 vCPUs (AMD EPYC).", "phonopy, phonon density of states from given force constants (16 atoms): 2 s on 4 vCPUs (AMD EPYC).", "phonopy, phonon dispersion from given force constants (16 atoms): 2 s on 4 vCPUs (AMD EPYC).", "Together these used 33 vCPU-hours."]}}